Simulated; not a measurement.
{"formula": "NaGeO(PO4)", "space_group": "C2/c", "property": "spin–orbit splittings at the band edges", "method": {"name": "r²SCAN with spin–orbit coupling", "program": "dft", "known_error": "In our tests on 11 semiconductors with no atom heavier than tellurium, r²SCAN's split-off energies were typically 5% under the measured ones (in Carrier and Wei, arXiv:cond-mat/0403409), while its gaps are usually too narrow, and its spin splittings have had only one test against measurement (Sakano et al., arXiv:1205.3005)."}, "notes": ["The bands, and so the gap, were made self-consistent with spin–orbit coupling, with no atom moved.", "The crystal has an inversion, which with time reversal keeps every level twofold, so no band's spins are split.", "Coordinates of k are in the reciprocal axes of the conventional cell.", "The remaining notes are on the crystal's structure and ground state.", "The gap in r²SCAN is typically 20 to 30% too narrow, by our tests."], "structure": {"cell": {"a": 6.476, "b": 8.408, "c": 6.646, "beta": 114.08}, "sites": [["Na", "4e", 0, 0.3333, 0.25], ["Ge", "4a", 0, 0, 0], ["P", "4e", 0, 0.6825, 0.25], ["O", "4e", 0, 0.0729, 0.25], ["O", "8f", 0.0997, 0.2115, 0.6212], ["O", "8f", 0.1833, 0.4274, 0.9109]], "relaxed_in": "r²SCAN", "starting_structure": "a calculated one from the Alexandria database"}, "values": {"r²SCAN_gap_without_the_coupling_eV": 4.43, "r²SCAN_gap_with_the_coupling_eV": 4.43, "valence_top_at": "zone-boundary point k = (0.5, 0.5, 0)", "conduction_bottom_at": "Γ", "valence_spin_splitting_meV": 0, "valence_spin_splitting_coefficient_α_eV_Å": 0, "conduction_spin_splitting_meV": 0, "conduction_spin_splitting_coefficient_α_eV_Å": 0}, "ground_state": {"method": "r²SCAN", "program": "dft", "energy_above_hull_meV_per_atom": 0, "magnetic_order": "none"}, "notes_on_the_results": {"notes": ["Without the coupling, neither edge is a threefold level that lies clear of the other bands, so no split-off energy is given."]}, "run_times": {"this_property": ["r²SCAN+SOC single point with band energies (16 atoms, 63 k-points, with a search for the band edges over many further k-points): 24 s on 16 vCPUs (Intel Xeon)."]}}